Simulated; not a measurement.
{"formula": "Bi4O7", "space_group": "P-1", "property": "vacancy", "of": {"defect": "O vacancy", "site": ["O", "2i", 0.2859, 0.0462, 0.4371], "charge": 0}, "method": {"name": "r²SCAN supercell, relaxed in a fixed cell", "program": "dft", "known_error": "In 25 pure metals the vacancy's energy was 0.3 eV from the measured one on average and up to 1.1 eV off, and O's in twelve oxides 0.8 eV and up to 1.9; no alloy or metallic compound was checked, and of magnetic compounds only two oxides, whose O vacancies were 0.3 and 0.9 eV too high."}, "notes": ["It is in a supercell of 66 atoms that repeats every 10.2 Å.", "In the compound the chemical potential of O is at most its element's, and wherever it is lower, the vacancy costs less by as much.", "Only the neutral defect was calculated, though in a crystal with a gap a charged one may cost less.", "An element's sites are numbered in the order in which the structure lists them.", "The values leave out spin–orbit coupling.", "The remaining notes are on the crystal's structure and ground state.", "The gap in r²SCAN is typically 20 to 30% too narrow, by our tests."], "values": {"formation_energy_with_its_atom_put_in_its_element_eV": 0.91, "the_same_with_no_atom_moved_eV": 2.17, "element_as": "O₂ molecules", "change_of_net_moment_muB": 0.0}, "structure": {"cell": {"a": 6.77, "b": 7.01, "c": 7.816, "alpha": 72.7, "beta": 88.79, "gamma": 76.6}, "sites": [["Bi", "1a", 0, 0, 0], ["Bi", "1b", 0, 0, 0.5], ["Bi", "2i", 0.2635, 0.4889, 0.3809], ["Bi", "2i", 0.2737, 0.5203, 0.8749], ["Bi", "2i", 0.4842, 0.0067, 0.7586], ["O", "2i", 0.1115, 0.9113, 0.7733], ["O", "2i", 0.102, 0.6819, 0.535], ["O", "2i", 0.1068, 0.6836, 0.1302], ["O", "2i", 0.2859, 0.0462, 0.4371], ["O", "2i", 0.2842, 0.0677, 0.0237], ["O", "2i", 0.4758, 0.376, 0.6905], ["O", "2i", 0.4739, 0.3386, 0.132]], "relaxed_in": "r²SCAN", "starting_structure": "a measured one from the Crystallography Open Database"}, "ground_state": {"method": "r²SCAN", "program": "dft", "energy_above_hull_meV_per_atom": 0, "magnetic_order": "none"}, "notes_on_the_results": {"notes": ["Of the sites that DFT relaxed, the cheapest is O4.", "Relaxing moves the nearest atoms: 2 Bi by between 0.09 Å inwards and 0.20 Å outwards.", "The crystal's gap in r²SCAN is 1.53 eV, and the vacancy leaves no level deep in it, and no free electrons or holes. Its filled levels lie in the valence band or near it, so any electrons that it frees lie that low, which doesn't rule out a deep donor.", "A learned potential (PET-OMat) gave DFT its first guesses, and found no other low minimum by pushing the atoms around this vacancy. Also relaxed: O3, 0.16 eV higher (its largest move is O's 0.44 Å and its shortest new contact is Bi–O at 2.14 Å); O5, 0.20 eV higher (its largest move is O's 0.52 Å and its shortest new contact is Bi–O at 2.28 Å); O2, 0.55 eV higher (its largest move is Bi's 0.30 Å and its shortest new contact is Bi–O at 2.19 Å); O6, 0.61 eV higher; O1 from its first guess, 0.62 eV higher; O1 from a pushed guess, 1.14 eV higher; O7 from the undistorted crystal, 2.55 eV higher."]}, "run_times": {"this_property": ["The learned potential PET-OMat, relaxations of a supercell with a vacancy (65 atoms, 7 defect positions): 2.0 min on 16 vCPUs (Intel Xeon).", "r²SCAN relaxation in a fixed cell, 15 runs (8 k-points): from 2.5 min (66 atoms, 7 steps) to 18 min (65 atoms, 22 steps) on 16 vCPUs, summing to 1.8 h.", "r²SCAN single point, 37 runs: from 10 s (22 atoms, 54 k-points) to 2.8 min (65 atoms, 8 k-points, spin-polarised) on 16 vCPUs, summing to 57 min.", "r²SCAN single point (22 atoms, 24 k-points): 10 s on 4 vCPUs (AMD EPYC).", "Together these used 45 vCPU-hours.", "Its runs, timed or not, include those on the perfect crystal, but not any shared ones behind its element's energy."]}}